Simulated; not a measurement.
{"formula": "CsTaH2Cl8", "space_group": "P-1", "property": "band gap", "method": {"name": "HSE06, without phonons or spin–orbit coupling, but for the values that name the coupling", "program": "dft", "known_error": "We have no test on such crystals, and in our tests on other compounds of early transition metals HSE06 was usually wider than the measured gap, mostly an edge of absorption, by 0.4 to 1.0 eV."}, "notes": ["HSE06's band edges were sought on its k-mesh, at points where the ground state's bands lie at or near their edges, and where its own levels pointed to a narrower gap. So a place that symmetry doesn't fix is usually taken from those bands, and is only rough.", "The change that spin–orbit coupling makes to the gap is from HSE06 made self-consistent with it.", "Coordinates of k are in the reciprocal axes of the conventional cell."], "caution": "The crystal's structure or ground state is in some doubt; see the notes after the results.", "values": {"band_gap_eV": 3.97, "gap_type": "indirect", "valence_top_at": "near k = (0.16, −0.4, 0.52)", "conduction_bottom_at": "zone-boundary point k = (0.5, 0.5, 0)", "least_direct_gap_eV": 4.02, "least_direct_gap_at": "zone-boundary point k = (0.5, 0.5, 0)", "band_gap_with_spin_orbit_eV": 3.91, "least_direct_gap_with_spin_orbit_eV": 3.96}, "structure": {"cell": {"a": 6.305, "b": 6.251, "c": 8.848, "alpha": 90.89, "beta": 61.19, "gamma": 81.37}, "sites": [["Cs", "1a", 0, 0, 0], ["Ta", "1b", 0, 0, 0.5], ["H", "2i", 0.5431, 0.6053, 0.275], ["Cl", "2i", 0.008, 0.301, 0.6577], ["Cl", "2i", 0.307, 0.1053, 0.2422], ["Cl", "2i", 0.3069, 0.787, 0.5444], ["Cl", "2i", 0.3298, 0.4498, 0.8911]], "relaxed_in": "r²SCAN+rVV10", "starting_structure": "a calculated one from the Alexandria database"}, "ground_state": {"method": "r²SCAN+rVV10", "program": "dft", "energy_above_hull_meV_per_atom": 10, "band_gap_eV": 3.1, "band_gap_with_spin_orbit_eV": 3.03, "magnetic_order": "none"}, "notes_on_the_results": {"notes": ["The remaining notes are on the crystal's structure and ground state.", "The crystal's relaxation moved far from the starting structure.", "The crystal's strongest bonds, judged by their lengths, formed layers before its relaxation, and now form a three-dimensional network."]}, "run_times": {"this_property": ["HSE06 single point with band energies, 2 runs (12 atoms, 18 k-points): 8 s (bands at 2 k-points) and 21 s (bands at 8 k-points) on 16 vCPUs.", "HSE06+SOC single point with band energies (12 atoms, 18 k-points, bands at 2 k-points): 78 s on 16 vCPUs (Intel Xeon).", "Together these used 29 vCPU-minutes."]}}